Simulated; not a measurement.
{"formula": "Cs2SnP2Se6", "space_group": "P2_1/c", "property": "relaxed structure and ground state", "method": {"name": "r²SCAN", "program": "VASP 6.6.1", "in_general": "The crystal is relaxed with density functional theory in VASP, a plane-wave PAW code, using r²SCAN, a meta-GGA functional, with spin. DFT starts from a learned potential's guess (PET-MAD or PET-OMat) where that lies near the starting structure, and from the starting structure too where the guess goes far. A few collinear magnetic orders are tried wherever a moment survives, and the relaxation keeps the starting symmetry unless such an order lowers it. All this is at 0 K, for perfectly ordered crystals, without zero-point energy, spin–orbit coupling, a Hubbard U or long-range dispersion forces. VASP gives the energies, forces and stresses, and our own optimiser moves the atoms and the cell, with the stress corrected for the finite cutoff."}, "structure": {"cell": {"a": 10.24, "b": 13.059, "c": 11.441, "beta": 94.37}, "sites": [["Cs", "4e", 0.1166, 0.1647, 0.1058], ["Cs", "4e", 0.3417, 0.6565, 0.8396], ["Sn", "4e", 0.2832, 0.0236, 0.7266], ["P", "4e", 0.016, 0.0401, 0.4135], ["P", "4e", 0.4671, 0.5779, 0.4645], ["Se", "4e", -0.0027, 0.5791, 0.7769], ["Se", "4e", 0.1529, 0.6453, 0.1137], ["Se", "4e", 0.203, 0.1149, 0.4291], ["Se", "4e", 0.2501, 0.5619, 0.4434], ["Se", "4e", 0.4641, 0.1945, 0.914], ["Se", "4e", 0.4622, 0.0925, 0.2099]], "relaxed_in": "r²SCAN", "starting_structure": "a measured one from the Crystallography Open Database", "before_relaxation": {"space_group": "P2_1/c", "cell": {"a": 10.23, "b": 12.99, "c": 10.95, "beta": 94.53}, "sites": [["Cs", "4e", 0.114, 0.1658, 0.0978], ["Cs", "4e", 0.3426, 0.6563, 0.8407], ["Sn", "4e", 0.2774, 0.0184, 0.7303], ["P", "4e", 0.022, 0.0396, 0.4123], ["P", "4e", 0.4707, 0.5792, 0.4663], ["Se", "4e", 0.0004, 0.5792, 0.7695], ["Se", "4e", 0.1366, 0.6526, 0.1178], ["Se", "4e", 0.2126, 0.1068, 0.4346], ["Se", "4e", 0.2551, 0.5718, 0.4591], ["Se", "4e", 0.4426, 0.1911, 0.9076], ["Se", "4e", 0.4643, 0.094, 0.217]]}}, "values": {"volume_Å3_per_atom": 34.67, "density_g_per_cm3": 4.01, "formation_energy_eV_per_atom": -0.723, "cohesive_energy_eV_per_atom": 3.14, "band_gap_eV": 2.26, "least_direct_gap_eV": 2.26, "magnetic_order": "none"}, "measured": ["Measured at 293 K: a = 10.230 Å, b = 12.990 Å, c = 10.950 Å and β = 94.53° (Haynes et al., Journal of the American Chemical Society, 2017; COD 4131436). The relaxed volume is 5.2% larger. In the measured cell, the relaxed fractional coordinates put every atom within 0.23 Å of its measured place."], "notes_on_the_results": {"notes": ["Relaxed Cs₂SnP₂Se₆: space group P2_1/c, 44 atoms in the primitive cell, 34.67 Å³ per atom, 4.01 g/cm³", "Neighbours: Cs1 has 10 Se at 3.66 to 4.40 Å [1 more Se at 4.58 Å]. Cs2 has 9 Se at 3.67 to 4.04 Å [1 more Se at 4.72 Å]. Sn has 4 Se at 2.76 to 3.06 Å [SnSe₄, all to one side, with angles of 75 to 159°; 1 more Se at 3.52 Å]. P1 and P2 have 3 Se at 2.14 to 2.23 Å and 1 P at 2.27 to 2.28 Å. Se1, Se4 and Se6 have 1 P at 2.18 to 2.23 Å, 1 Sn at 2.76 to 3.06 Å (P–Se–Sn 81 to 87°) and 3 Cs at 3.69 to 4.00 Å. Se2 has 1 P at 2.21 Å, 1 Sn at 2.84 Å (P–Se–Sn 85°) and 4 Cs at 3.81 to 4.40 Å. Se3 has 1 P at 2.14 Å and 3 Cs (1 at 3.66, 1 at 3.79 and 1 at 3.98 Å). Se5 has 1 P at 2.14 Å and 3 Cs (1 at 3.67, 1 at 3.85 and 1 at 4.34 Å). The shortest Cs–P distance is 3.93 Å.", "Formation energy: −0.723 eV per atom, from bcc Cs (space group Im-3m), grey Sn (space group Fd-3m), black P (space group Cmce; measured enthalpies usually start from red P or else from white P, which lies higher) and trigonal Se (space group P3_121).", "Magnetism: no moments survive from a start with parallel spins.", "Band gap (r²SCAN): 2.26 eV, direct, at Γ."]}, "run_times": {"this_calculation": ["The learned potential PET-MAD, first guess at the structure, which DFT may not use (44 atoms): 12 s on 4 vCPUs (AMD EPYC).", "VASP, r²SCAN single point, 2 runs (44 atoms): 14 min (4 k-points, spin-polarised, light settings) and 17 min (16 k-points) on 16 vCPUs (AMD EPYC).", "The learned potential PET-OMat, finite-difference Hessian to precondition DFT's relaxation (44 atoms): 17 s on 4 vCPUs (AMD EPYC).", "VASP, r²SCAN relaxation (44 atoms, 4 k-points, 6 steps): 40 min on 16 vCPUs (AMD EPYC).", "VASP, r²SCAN single point with band energies (44 atoms, 8 k-points, bands at 54 k-points): 77 min on 16 vCPUs (Intel Xeon).", "Together these used 39 vCPU-hours."]}}